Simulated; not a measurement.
{"formula": "Fe3B7O13I", "space_group": "R3c", "property": "a calculation that gave no result", "of": {"calculation": "the dielectric response"}, "method": {"name": "the dielectric response, for the crystal as relaxed in r²SCAN+U (U = 2.5 eV on Fe)", "program": "dft"}, "notes": ["Perturbation theory here doesn't take r²SCAN+U with spin. So this calculation moves atoms for the vibrations and the Born charges, and takes the electronic permittivity from HSE06, or failing that from PBEsol. It also repeats the whole in PBEsol, for comparison.", "The remaining notes are on the crystal's structure and ground state.", "In our tests on oxides, the gap in r²SCAN with a U missed measured ones by 0.5 eV on average, and was about as often too wide as too narrow.", "r²SCAN+U can choose the wrong magnetic order, or give one to a crystal that really has none."], "structure": {"cell": {"a": 8.674, "c": 21.238}, "sites": [["Fe", "18b", 0.0216, 0.5107, 0], ["B", "6a", 0, 0, 0.1021], ["B", "18b", 0.0038, 0.5007, 0.2515], ["B", "18b", 0.0995, 0.2022, 0.4738], ["O", "6a", 0, 0, 0.4901], ["O", "18b", 0.0018, 0.1593, 0.6061], ["O", "18b", 0.0224, 0.2217, 0.9152], ["O", "18b", 0.0294, 0.4442, 0.6904], ["O", "18b", 0.0767, 0.379, 0.1316], ["I", "6a", 0, 0, 0.2568]], "relaxed_in": "r²SCAN+U (U = 2.5 eV on Fe)", "starting_structure": "a calculated one from the Materials Project"}, "ground_state": {"method": "r²SCAN+U", "program": "dft", "energy_above_hull_meV_per_atom": 0, "magnetic_order": "antiferromagnetic"}, "notes_on_the_results": {"notes": ["It was stopped before it finished."]}, "run_times": {"this_calculation": ["r²SCAN+U finite-difference Γ-point phonons with their ground state, unfinished (48 atoms, 3×3×3 k-mesh, spin-polarised): 5.0 h on 16 vCPUs (Intel Xeon)."]}}